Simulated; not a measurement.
{"material": "amorphous SiO₂/largely crystalline HfO₂ with an oxide layer of 50% Al and 50% Zr", "family": "dipole layers between amorphous silica and largely crystalline hafnia", "design": {"dopant": "Al", "codopant": "Zr", "share": 50}, "added_cations_1e14_per_cm2": {"Al": 3.63, "Zr": 3.63}, "method": "Learned potentials made this structure. NEP89 quenched the two films, and PET-MAD relaxed them, and then, with every mass set to 25 u, melted the middle of the stack at 5000 K, held it at 3200 K for 4.5 ps, cooled it to 1400 K in 9 ps and then to 100 K, and relaxed it. r²SCAN at 500 eV (PAW, Γ point, dipole correction) then relaxed it for up to 12 steps, towards 0.12 eV/Å. Atoms tagged 0 stayed where the potentials put them, and those tagged 2 moved as one body. The undoped stacks' and crystalline oxides' values were calculated beforehand in the DFT code, with the same PAW files. A threshold shift is the vacuum step of a blank, which is the same stack with a layer of HfO₂, less this stack's.", "check_against_measurements": "This method missed its check: for six elements, differences between mean shifts were 0.32 V off, where 0.25 was allowed and predicting no change gives 0.44. That supports a large change's direction, and not its size. The other quantities are unchecked. Measured with Al alone, in other stacks: +40 mV for each 10¹⁴/cm² (Suarez-Segovia et al., IEEE Electron Device Letters), and +0.12 V for 0.56 nm of its oxide (Zheng et al., IEEE Transactions on Electron Devices, 2022). No measured shift was compared for Zr.", "limits": "There is no silicon channel, gate metal or fixed charge, and the layer was put at the interface by hand. The potentials have no explicit long-range electrostatics. PET-MAD's energies favour large dipoles more than r²SCAN's do, so it probably exaggerates differences between layers. The slab's free faces can set its gap. The melt's height is fixed by an assumed volume for each oxide, which the added thickness mostly repeats.", "note": "This is one small glass. Its step scatters from glass to glass by 0.6 to 1.2 V, depending on the layer, so only the mean of many is a prediction. A state's shares are as the DFT code divides it among the atoms, and another division would give other shares.", "zero_of_the_shifts": "The blank only adds HfO₂ to HfO₂, which should shift nothing, yet its vacuum step lies 0.26 ± 0.05 V from that of the stack with no layer, for an unknown cause. So the zero of these shifts is unsure by about that much, and those from the blank were mostly more negative than the measured ones.", "threshold_shift_of_all_cells_V": {"mean": 0.092, "standard_error": 0.076, "cells": 128, "mean_from_the_stack_with_no_layer": 0.357}, "r2SCAN": {"vacuum_step_hafnia_less_silica_eV": -1.226, "slab_gap_eV": 3.869, "highest_filled_state_shares": {"O": 0.95, "Si": 0.0, "Hf": 0.04, "Al": 0.0, "Zr": 0.01}, "lowest_empty_state_shares": {"O": 0.35, "Si": 0.01, "Hf": 0.14, "Al": 0.01, "Zr": 0.48}, "threshold_shift_V": -0.401, "largest_force_left_eV_per_angstrom": 0.1, "dopants": {"Al": {"effective_coordination_number": 3.92, "oxygen_bond_angstrom": 1.76, "share_of_its_oxygens_on_Si": 0.43, "share_of_its_oxygens_on_Hf": 0.5}, "Zr": {"effective_coordination_number": 4.68, "oxygen_bond_angstrom": 2.041, "share_of_its_oxygens_on_Si": 0.33, "share_of_its_oxygens_on_Hf": 0.67}}, "Si_O_Si_bridges": 41, "oxygens_on_one_Si": 14, "O_O_bonds": 0}, "structure_from_the_learned_potentials": {"cell_angstrom": [10.5, 10.5, 29.0], "elements": "O O O Si O Si Si Si O O O O O O Si O Si Si O O O O O O Si O Si O O Si Si Si O Si O O O Si Si O O O O O O O O Si O O O Si O Si O O O O O O Si O Si O Si O Si O Si O Si O O O O O O O Hf O O O O O O Hf Hf Hf O Hf O Hf O O Hf O O O O O O O O O O Hf O O Hf O O O O Hf O Hf Hf O O O O Hf O Hf O O Hf O O O Hf Hf O O Hf Hf Hf Hf O Hf Hf O O Hf O Al O Zr Zr Zr Al O O O O O O Al Al O O O O Zr O O", "tags": "1010001111111110011110001100010101011111001110111010111000000010011100001121121121221222111112221212112112221122111122222121122111112122222122211111111111111111111111", "positions_angstrom": [[3.402, 8.741, 10.96], [4.009, 0.845, 5.807], [9.565, 3.324, 13.069], [4.506, 9.771, 5.922], [3.148, 3.468, 6.274], [2.521, 4.906, 6.87], [2.454, 4.89, 9.562], [8.963, 2.979, 9.298], [5.054, 10.143, 12.463], [0.786, 7.718, 10.206], [0.599, 5.083, 11.822], [0.67, 8.801, 14.267], [0.885, 5.294, 9.375], [9.032, 8.619, 12.728], [6.446, 3.805, 10.811], [4.399, 2.02, 8.167], [7.486, 9.611, 6.113], [3.917, 2.282, 9.72], [3.218, 3.993, 13.538], [3.636, 0.874, 10.487], [4.961, 6.742, 11.604], [7.993, 0.663, 5.972], [10.472, 0.589, 6.356], [8.596, 8.468, 5.699], [4.446, 10.035, 10.964], [7.068, 7.763, 11.147], [9.773, 7.464, 6.255], [3.448, 8.718, 5.21], [9.188, 4.302, 8.384], [2.34, 2.624, 13.577], [3.411, 1.947, 6.869], [9.641, 9.291, 14.108], [0.634, 7.739, 5.365], [0.125, 3.511, 11.871], [2.069, 1.305, 7.528], [3.17, 1.297, 13.761], [3.863, 9.537, 15.541], [8.633, 7.983, 11.306], [0.291, 6.164, 10.613], [7.57, 2.939, 10.072], [2.666, 6.396, 6.162], [0.243, 10.16, 8.752], [9.034, 8.944, 10.068], [2.626, 3.3, 9.844], [10.08, 6.651, 17.073], [9.349, 5.873, 6.182], [5.631, 9.818, 9.862], [3.426, 7.225, 11.531], [2.845, 6.013, 10.647], [8.902, 1.745, 8.25], [5.046, 3.097, 10.497], [9.834, 4.478, 6.896], [6.512, 5.281, 10.131], [9.904, 5.758, 15.702], [10.107, 2.947, 10.444], [1.863, 9.152, 7.051], [10.144, 7.732, 7.832], [6.03, 9.548, 5.34], [9.42, 3.087, 6.09], [0.948, 4.583, 7.044], [9.185, 1.55, 6.65], [3.348, 5.159, 8.228], [6.051, 6.795, 10.367], [7.209, 9.273, 7.676], [2.166, 7.961, 5.936], [6.602, 3.81, 12.392], [10.349, 8.644, 9.184], [2.298, 8.274, 17.979], [1.078, 0.036, 7.412], [4.611, 9.432, 7.519], [5.838, 8.989, 8.474], [5.655, 7.423, 8.862], [7.831, 8.621, 18.053], [0.537, 4.261, 20.175], [1.679, 4.315, 23.737], [4.18, 6.274, 18.385], [0.486, 7.741, 20.003], [4.118, 0.806, 23.787], [9.785, 1.158, 18.481], [5.996, 2.615, 17.868], [1.714, 2.568, 21.78], [6.515, 10.403, 15.765], [1.678, 0.815, 23.734], [6.93, 7.809, 23.738], [6.534, 5.336, 17.612], [5.555, 4.309, 22.264], [0.307, 4.311, 22.262], [8.224, 6.058, 23.362], [1.496, 5.268, 18.001], [6.938, 2.391, 19.682], [9.633, 0.433, 14.013], [2.477, 6.259, 19.661], [5.88, 5.086, 14.729], [4.12, 4.308, 23.788], [5.555, 0.807, 22.265], [9.368, 0.811, 23.79], [0.415, 1.025, 20.158], [1.716, 9.559, 21.78], [6.07, 7.572, 16.048], [9.371, 4.31, 23.787], [8.708, 3.117, 18.981], [3.175, 7.96, 20.342], [9.687, 2.562, 21.972], [3.146, 2.824, 17.86], [8.385, 5.916, 15.265], [8.222, 9.558, 23.363], [9.692, 9.563, 21.974], [4.439, 2.558, 21.974], [6.467, 9.624, 19.462], [3.298, 4.305, 19.861], [6.965, 6.06, 21.778], [9.69, 6.06, 21.968], [5.143, 9.404, 18.095], [4.57, 4.281, 18.182], [6.058, 7.76, 20.131], [10.019, 4.628, 18.553], [8.221, 2.56, 23.364], [4.44, 9.557, 21.972], [6.966, 9.554, 21.781], [6.93, 4.312, 23.734], [1.68, 7.808, 23.731], [1.845, 3.786, 16.677], [1.716, 6.056, 21.775], [9.779, 8.024, 18.403], [3.679, 4.57, 16.204], [4.44, 6.057, 21.971], [0.304, 0.813, 22.264], [0.062, 9.826, 18.184], [8.793, 6.151, 19.262], [5.966, 4.278, 19.995], [4.001, 8.166, 16.994], [2.073, 2.512, 19.686], [9.372, 7.808, 23.784], [7.902, 0.636, 19.04], [0.307, 7.809, 22.259], [5.558, 7.807, 22.264], [2.971, 6.057, 23.36], [2.97, 2.559, 23.363], [4.12, 7.807, 23.788], [6.844, 6.073, 19.523], [2.972, 9.556, 23.362], [6.964, 2.558, 21.781], [6.927, 0.808, 23.734], [6.979, 1.743, 16.331], [3.018, 7.013, 15.489], [1.651, 7.422, 14.39], [2.805, 7.032, 13.03], [4.735, 0.265, 14.334], [3.938, 5.553, 14.442], [9.746, 2.256, 14.732], [6.48, 3.53, 14.044], [8.987, 1.41, 16.571], [5.692, 0.865, 20.188], [7.853, 3.058, 15.042], [8.743, 8.814, 15.371], [2.93, 0.739, 19.632], [0.686, 2.64, 18.056], [6.814, 5.972, 15.979], [7.267, 8.874, 16.283], [0.629, 6.014, 14.705], [1.343, 2.725, 14.93], [9.242, 6.493, 10.973], [5.598, 2.15, 14.799], [2.054, 9.468, 19.644], [10.146, 4.228, 16.345], [1.388, 2.573, 12.293]]}, "structure_after_r2SCAN": {"cell_angstrom": [10.5, 10.5, 29.0], "elements": "O O O Si O Si Si Si O O O O O O Si O Si Si O O O O O O Si O Si O O Si Si Si O Si O O O Si Si O O O O O O O O Si O O O Si O Si O O O O O O Si O Si O Si O Si O Si O Si O O O O O O O Hf O O O O O O Hf Hf Hf O Hf O Hf O O Hf O O O O O O O O O O Hf O O Hf O O O O Hf O Hf Hf O O O O Hf O Hf O O Hf O O O Hf Hf O O Hf Hf Hf Hf O Hf Hf O O Hf O Al O Zr Zr Zr Al O O O O O O Al Al O O O O Zr O O", "tags": "1010001111111110011110001100010101011111001110111010111000000010011100001121121121221222111112221212112112221122111122222121122111112122222122211111111111111111111111", "positions_angstrom": [[3.448, 8.781, 10.863], [4.009, 0.845, 5.807], [9.568, 3.437, 12.991], [4.506, 9.771, 5.922], [3.148, 3.468, 6.274], [2.521, 4.906, 6.87], [2.45, 4.906, 9.553], [8.972, 2.979, 9.291], [5.1, 10.177, 12.408], [0.809, 7.742, 10.198], [0.686, 5.1, 11.784], [0.739, 8.967, 14.176], [0.888, 5.33, 9.359], [9.031, 8.689, 12.729], [6.451, 3.815, 10.786], [4.399, 2.02, 8.167], [7.486, 9.611, 6.113], [3.918, 2.298, 9.712], [3.216, 4.144, 13.434], [3.634, 0.89, 10.463], [4.967, 6.774, 11.61], [7.993, 0.663, 5.972], [10.472, 0.589, 6.356], [8.596, 8.468, 5.699], [4.477, 10.074, 10.922], [7.087, 7.746, 11.152], [9.773, 7.464, 6.255], [3.448, 8.718, 5.21], [9.188, 4.302, 8.384], [2.403, 2.735, 13.501], [3.411, 1.947, 6.869], [9.698, 9.424, 14.053], [0.634, 7.739, 5.365], [0.158, 3.546, 11.818], [2.069, 1.305, 7.528], [3.315, 1.461, 13.652], [3.905, 9.712, 15.424], [8.645, 8.007, 11.326], [0.318, 6.196, 10.612], [7.585, 2.95, 10.071], [2.666, 6.396, 6.162], [0.243, 10.16, 8.752], [9.034, 8.929, 10.058], [2.631, 3.32, 9.845], [10.083, 6.763, 16.952], [9.349, 5.873, 6.182], [5.673, 9.851, 9.838], [3.439, 7.281, 11.452], [2.891, 6.051, 10.587], [8.902, 1.745, 8.25], [5.058, 3.089, 10.495], [9.834, 4.478, 6.896], [6.49, 5.286, 10.099], [9.941, 5.896, 15.558], [10.14, 2.958, 10.406], [1.863, 9.152, 7.051], [10.144, 7.732, 7.832], [6.03, 9.548, 5.34], [9.42, 3.087, 6.09], [0.948, 4.583, 7.044], [9.185, 1.55, 6.65], [3.348, 5.159, 8.228], [6.06, 6.799, 10.365], [7.209, 9.273, 7.676], [2.166, 7.961, 5.936], [6.618, 3.867, 12.356], [10.351, 8.648, 9.18], [2.288, 8.549, 17.764], [1.078, 0.036, 7.412], [4.611, 9.432, 7.519], [5.838, 8.989, 8.474], [5.655, 7.423, 8.862], [7.872, 8.794, 17.963], [0.609, 4.539, 20.027], [1.742, 4.553, 23.592], [4.201, 6.5, 18.225], [0.505, 7.954, 19.846], [4.181, 1.044, 23.642], [9.829, 1.377, 18.353], [6.047, 2.869, 17.738], [1.777, 2.806, 21.636], [6.609, 10.562, 15.673], [1.741, 1.053, 23.589], [6.994, 8.047, 23.593], [6.584, 5.559, 17.48], [5.619, 4.547, 22.119], [0.371, 4.549, 22.117], [8.287, 6.296, 23.217], [1.553, 5.468, 17.848], [6.986, 2.642, 19.538], [9.656, 0.558, 13.905], [2.496, 6.428, 19.538], [5.927, 5.239, 14.624], [4.184, 4.546, 23.643], [5.618, 1.045, 22.12], [9.432, 1.048, 23.645], [0.465, 1.252, 20.025], [1.779, 9.797, 21.635], [6.14, 7.76, 15.921], [9.435, 4.548, 23.642], [8.778, 3.323, 18.868], [3.176, 8.169, 20.14], [9.75, 2.8, 21.827], [3.206, 3.03, 17.732], [8.429, 6.057, 15.106], [8.285, 9.795, 23.218], [9.755, 9.801, 21.829], [4.502, 2.795, 21.829], [6.489, 9.856, 19.312], [3.367, 4.516, 19.728], [7.029, 6.298, 21.633], [9.753, 6.298, 21.823], [5.177, 9.614, 17.959], [4.62, 4.505, 18.032], [6.097, 7.994, 20.002], [10.07, 4.841, 18.41], [8.284, 2.798, 23.22], [4.504, 9.794, 21.827], [7.03, 9.792, 21.636], [6.994, 4.55, 23.589], [1.743, 8.046, 23.586], [1.905, 3.972, 16.543], [1.78, 6.294, 21.63], [9.826, 8.207, 18.228], [3.732, 4.756, 16.068], [4.504, 6.295, 21.826], [0.368, 1.051, 22.119], [0.08, 10.036, 18.099], [8.843, 6.354, 19.145], [6.028, 4.524, 19.861], [4.026, 8.34, 16.89], [2.139, 2.707, 19.545], [9.435, 8.046, 23.639], [7.882, 0.885, 18.761], [0.371, 8.047, 22.114], [5.622, 8.045, 22.12], [3.035, 6.295, 23.215], [3.034, 2.797, 23.218], [4.184, 8.045, 23.643], [6.899, 6.32, 19.383], [3.035, 9.794, 23.217], [7.027, 2.796, 21.636], [6.991, 1.046, 23.589], [7.052, 1.895, 16.276], [3.107, 7.178, 15.361], [1.712, 7.583, 14.307], [2.783, 7.138, 12.925], [4.846, 0.393, 14.258], [3.994, 5.714, 14.287], [9.816, 2.377, 14.643], [6.545, 3.669, 14.014], [9.087, 1.574, 16.449], [5.761, 1.107, 20.05], [7.924, 3.208, 14.993], [8.865, 8.966, 15.373], [2.969, 0.934, 19.472], [0.743, 2.846, 17.935], [6.865, 6.16, 15.836], [7.335, 9.037, 16.194], [0.686, 6.182, 14.6], [1.418, 2.815, 14.856], [9.286, 6.52, 11.036], [5.669, 2.303, 14.782], [2.043, 9.684, 19.474], [10.205, 4.375, 16.196], [1.401, 2.596, 12.259]]}, "run_times": ["melt and quench of 2 cells with the learned potential PET-MAD, 64 runs (166 atoms): 2,160 to 4,729 s each on 4 vCPUs (Intel Xeon).", "r²SCAN relaxation, 128 runs (166 atoms): 83 to 837 s each on 16 vCPUs (AMD EPYC, Intel Xeon).", "HSE06 single point, 4 runs (166 atoms): 379 to 714 s each on 16 vCPUs (AMD EPYC, Intel Xeon)."]}